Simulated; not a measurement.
{"film": "amorphous In–Ga oxide (In:Ga = 1:1)", "defect": "one added H", "method": "Plane-wave PAW DFT in VASP 6.6.1, with the potentials In_d, Ga_d_GW, Zn, O and H, at 450 eV, in a periodic amorphous cell of about 72 metal atoms, made self-consistent at the one k-point (¼, ¼, ¼). Each run begins with a rough one in PBEsol, which in a charged cell gives a BRMIX warning, as it starts from neutral atoms. Every run is a single point at a structure that r²SCAN relaxed in our DFT code, in a cell that a learned potential had quenched. A defect's structure is a minimum from a search about one site. It needn't be the lowest there, nor its charge the stable one. The cell has one defect for about 100 O, and a uniform background cancels any charge. Its O are matched to the perfect film's by the least movement, which also names any vacant site, and a distance from the defect is from the nearest of that site and its H. The O K edge is the absorption of X-rays by one O's 1s electron, in the dipole approximation, as the mean of three polarisations. The cell is made self-consistent, without spin, with a whole 1s electron or half of one taken from that O and from the cell, in the meta-GGA r²SCAN or LAK. With that density held, the empty levels are found at four special k-points. A line's energy is its level, plus the cost in total energy of the whole hole in the same functional, plus one constant for each method, which puts crystalline ZnO's highest peak at 537.6 eV, the median of seven published spectra, which span 1.1 eV. Lines are Gaussians, 1 eV wide at half height, and there are no vibrations or excitations of a second electron. Everything is for 528 to 548 eV. The edge is where the cross-section first reaches 0.25 Mb, the mean energy is weighted by it, and a peak is a maximum that stands out by 3% of the highest. An initial-state shift is the depth of r²SCAN's 1s level with no hole, less the mean in the perfect cell. For that, the levels of the half of the atoms that lie furthest from the defect are aligned with the perfect cell's. The O is the hydroxyl's, or at a vacancy the one within 4 Å whose level the vacancy changes most, up or down. It's compared with the O at the same site of the perfect film. A film's spectrum would be the mean over all its O. The initial-state shifts aren't corrected for the charged defect's periodic images or background. In, Ga and Zn count as bonded to O within 2.65, 2.35 and 2.5 Å, and to H within 2.45, 2.2 and 2.25, and H to O within 1.3.", "film's_making": "The film is modelled by 8 cubic, periodic and stoichiometric cells of 180 atoms, with no surface and no hydrogen of their own. A learned potential cooled each from a melt, at 10 K/ps from 1,900 to 700 K, at no pressure. r²SCAN relaxed the cells to zero pressure, though a cube keeps a shear stress of about 1 GPa, and aged them: it put a vacancy (neutral, and +2) or a proton at each O, or a hydride beside each metal atom, relaxed, undid that and relaxed again, and kept any form that was over 0.04 eV lower with no O–O or metal–metal bond. A wider search can still find lower ones. A sputtered or ALD film isn't made so, and its structure may differ.", "known_errors": "At three sites in r²SCAN with a whole hole, a 3×3×3 mesh in place of the four k-points changed the cross-section by 1% on average, and moved the edge and peaks by at most 0.1 eV, though a faint peak can come or go. No larger cell was tried, and no second code has repeated a spectrum.", "lab_check": "Six measured peaks of crystalline β-Ga₂O₃, In₂O₃ and Mg(OH)₂ were compared with our nearest ones. On the scale that we had fixed beforehand, from the highest peaks of ZnO and MgO, r²SCAN's with a whole hole were 1.0 eV off on average, or 30% of the peaks' spacing, which misses our bar of 15%. That matched different peaks of MgO, so after seeing the spectra we set the scale here on ZnO alone. On it the miss is 0.5 eV (15%) with a whole hole in either functional, which is no fresh test. Half a hole does as well on the oxides, but gives no separate first peak in the hydroxide. The heights weren't checked, and we found no measured spectrum of a film like these or of a defect.", "series": "O K edges: added H atoms in amorphous In–Ga oxide (In:Ga = 1:1)", "cell": {"name": "cell 4, site 91", "atoms_with_no_defect": "In36 Ga36 O108", "side_Å": 13.31, "film's_density_g/cm³": 6.02}, "charge": "+1", "hydrogen_is": "a hydroxyl", "atoms_within_4_Å_of_the_defect_or_described_below,_by_their_numbers_in_this_cell,_xyz_in_Å": "H 180: 0.00 0.00 0.00; O 166: 0.31 0.87 -0.32; O 104: -0.94 -1.92 -0.15; O 79: 0.07 -0.15 2.21; In 17: 2.38 0.54 -0.94; In 1: 0.88 1.81 1.79; In 21: -0.60 1.40 -2.28; O 116: 2.06 -1.58 -1.19; In 22: -2.07 0.01 2.21; Ga 54: -1.49 -1.84 -1.90; O 154: 2.81 0.78 1.10; O 80: -1.81 -0.24 -2.67; Ga 64: 1.25 -1.52 2.60; O 91: 1.28 0.52 -3.06; In 5: 0.73 -3.28 -0.34; O 178: -3.35 0.39 0.61; O 155: -2.04 2.51 -1.11; O 152: 2.05 -2.63 1.35; O 159: -1.25 1.96 2.77; O 137: 0.10 -2.71 -2.56; O 119: 0.38 3.30 -1.96; O 164: -0.10 3.74 1.06", "about_this_form": ["The film doesn't go back once this defect is undone, so its changes include a lasting rearrangement."], "O": "atom 166", "is": "a hydroxyl's O", "neighbours_(and_how_many_O_each_metal_has)": "In at 2.18 Å (6 O), In at 2.22 Å (6 O), In at 2.38 Å (7 O); H at 0.980 Å", "from_the_defect_Å": 0.98, "in_the_perfect_film": "In at 2.18 Å (6 O), In at 2.21 Å (6 O), In at 2.28 Å (7 O), In at 2.30 Å (6 O)", "moved_from_there_Å": 0.19, "initial-state_shift_in_r²SCAN_eV": 1.15, "of_which_the_change_from_the_perfect_film_eV": 0.98, "absorption_in_the_perfect_film": {"cross-section_in_Mb_at_every_0.5_eV_from_528_eV": {"r²SCAN, whole hole": "0.00 0.00 0.00 0.00 0.00 0.01 0.07 0.25 0.61 1.00 1.18 1.08 0.87 0.64 0.53 0.53 0.58 0.62 0.69 0.87 0.97 0.82 0.67 0.63 0.56 0.46 0.38 0.35 0.32 0.29 0.25 0.24 0.24 0.23 0.21 0.23 0.26 0.31 0.36 0.34 0.30", "r²SCAN, half a hole": "0.00 0.00 0.00 0.00 0.01 0.04 0.14 0.31 0.56 0.89 1.18 1.22 1.06 0.80 0.62 0.61 0.67 0.72 0.87 1.05 1.08 1.01 0.98 0.90 0.75 0.60 0.52 0.46 0.40 0.34 0.31 0.31 0.28 0.24 0.25 0.26 0.31 0.38 0.38 0.33 0.31", "LAK, whole hole": "0.00 0.00 0.00 0.00 0.00 0.01 0.07 0.26 0.61 0.98 1.15 1.05 0.87 0.67 0.55 0.54 0.56 0.59 0.66 0.81 0.91 0.77 0.64 0.60 0.55 0.46 0.38 0.35 0.32 0.29 0.25 0.24 0.24 0.22 0.20 0.22 0.26 0.31 0.36 0.33 0.29"}, "peaks_in_eV_(and_Mb)": {"r²SCAN, whole hole": "533.0 (1.18), 537.9 (0.98), 547.1 (0.36)", "r²SCAN, half a hole": "533.3 (1.23), 537.8 (1.09), 546.7 (0.39)", "LAK, whole hole": "533.0 (1.15), 537.9 (0.91), 547.1 (0.36)"}, "edge_eV": {"r²SCAN, whole hole": 531.5, "r²SCAN, half a hole": 531.36, "LAK, whole hole": 531.48}, "mean_energy_eV": {"r²SCAN, whole hole": 537.82, "r²SCAN, half a hole": 537.95, "LAK, whole hole": 537.81}}, "absorption_with_the_defect": {"cross-section_in_Mb_at_every_0.5_eV_from_528_eV": {"r²SCAN, whole hole": "0.00 0.00 0.00 0.00 0.00 0.00 0.00 0.00 0.00 0.02 0.08 0.23 0.45 0.69 0.94 1.14 1.26 1.20 0.97 0.85 0.92 1.03 1.10 1.12 0.94 0.68 0.55 0.56 0.51 0.42 0.35 0.33 0.30 0.25 0.26 0.29 0.28 0.25 0.25 0.28 0.32", "r²SCAN, half a hole": "0.00 0.00 0.00 0.00 0.00 0.00 0.00 0.00 0.01 0.04 0.12 0.25 0.39 0.57 0.80 0.91 0.85 0.77 0.70 0.71 0.81 0.96 1.25 1.62 1.54 1.14 0.98 0.93 0.79 0.61 0.49 0.43 0.36 0.34 0.37 0.36 0.31 0.27 0.29 0.32 0.38", "LAK, whole hole": "0.00 0.00 0.00 0.00 0.00 0.00 0.00 0.00 0.00 0.02 0.06 0.19 0.40 0.64 0.94 1.24 1.38 1.24 0.99 0.86 0.89 0.95 0.96 1.00 0.91 0.69 0.55 0.53 0.51 0.44 0.36 0.33 0.31 0.27 0.26 0.28 0.29 0.26 0.24 0.27 0.31"}, "peaks_in_eV_(and_Mb)": {"r²SCAN, whole hole": "536.1 (1.26), 539.3 (1.13), 545.6 (0.29)", "r²SCAN, half a hole": "535.5 (0.91), 539.7 (1.67)", "LAK, whole hole": "536.0 (1.38), 539.5 (1.00)"}, "edge_eV": {"r²SCAN, whole hole": 533.56, "r²SCAN, half a hole": 533.5, "LAK, whole hole": 533.66}, "mean_energy_eV": {"r²SCAN, whole hole": 539.03, "r²SCAN, half a hole": 539.7, "LAK, whole hole": 539.03}}, "change_from_the_perfect_film_eV": {"edge": {"r²SCAN, whole hole": 2.06, "r²SCAN, half a hole": 2.14, "LAK, whole hole": 2.17}, "mean energy": {"r²SCAN, whole hole": 1.22, "r²SCAN, half a hole": 1.75, "LAK, whole hole": 1.22}}, "run_times": ["r²SCAN ground state, with core levels and field gradients, in VASP, 2 runs (180 to 181 atoms): 604 to 800 s each on 16 vCPUs (AMD EPYC).", "r²SCAN single point with a core hole, and its absorption at that density, in VASP, 2 runs (180 to 181 atoms): 2,136 to 4,279 s each on 16 vCPUs (AMD EPYC, Intel Xeon).", "r²SCAN single point with half a core hole, and its absorption at that density, in VASP, 2 runs (180 to 181 atoms): 2,370 to 2,725 s each on 16 vCPUs (AMD EPYC, Intel Xeon).", "LAK single point with a core hole, and its absorption at that density, in VASP, 2 runs (180 to 181 atoms): 3,199 to 4,626 s each on 16 vCPUs (AMD EPYC).", "LAK ground state, with core levels and field gradients, in VASP, 2 runs (180 to 181 atoms): 837 to 1,155 s each on 16 vCPUs (AMD EPYC, Intel Xeon)."]}